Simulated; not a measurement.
{"formula": "BaTa2O6", "space_group": "P-31m", "property": "point defect", "of": {"defect": "interstitial O"}, "method": {"name": "r²SCAN supercell at one k-point, searched from several starting structures in PBEsol, relaxed in VASP, given its energies by single points in our DFT code, corrected for its size, and set against HSE06's band edges", "program": "VASP 6.6.1 for the supercells' structures, with our DFT code for their energies, our DFT code for the band edges and the permittivity, and pydefect 0.10.1 for the correction", "known_error": "This sort of defect wasn't checked systematically, but donors' levels deeper than 0.1 eV were 0.4 eV from measured ones on average, and anion vacancies' 0.6 eV; formation energies were 0.5 eV off for Schottky and Frenkel pairs, nearly all in halides, and a like calculation of neutral oxygen vacancies was 0.8 eV off. All those tests but the oxygen vacancies' had VASP's energies for the supercells, and not our DFT code's. The cells weren't relaxed again in our DFT code, which would usually change the energies only slightly. A capture's relaxation and emission peak are more sensitive to that."}, "notes": ["Charges from 0 to −2 were calculated, in a supercell of 72 atoms whose images lie 10.7 Å apart. There, at one mean-value k-point, away from Γ, VASP relaxed nine defect structures with PBEsol, and then, with r²SCAN, the best at each charge that the defect held. A relaxation stops, often at its first step in the second functional, once it is predicted to gain under 4 meV more in the first or 8 meV in the second, and that gain is counted. One that runs out of steps may have up to 50 meV left. The size correction (after Kumagai and Oba) uses a static permittivity of 9.5 to 18.3 by axis.", "Each charge's spin was chosen at a k-point that splits degenerate levels, and in PBEsol unless another came close there, so a higher one may be the true one. Only its likeliest places were calculated, so a lower one may have been missed. Only the nearest neighbours are listed, so longer bonds may be left out. In such a compound of Ta, HSE06's gap may be too wide as well as too narrow, and the levels' depths err with it. The edges' error also passes into the formation energies of charged states, and of those with a shallow or localised carrier.", "The remaining notes are on the crystal's structure and ground state.", "In a wide-gap oxide of Ti, V, Nb, Ta, Mo or W, the gap in r²SCAN is typically 0 to 15% below the measured edge of absorption, by our tests."], "structure": {"cell": {"a": 5.351, "c": 5.679}, "sites": [["Ba", "1a", 0, 0, 0], ["Ta", "2d", "1/3", "2/3", 0.5], ["O", "6k", 0.3953, 0, 0.303]], "relaxed_in": "r²SCAN", "starting_structure": "a calculated one from the Alexandria database"}, "values": {"host_band_gap_eV": 5.93, "stable_charges": [0, -2], "further_charges_may_be_stable": true, "transition_levels": [{"charges": "0/-2", "above_valence_band_eV": 2.73, "below_conduction_band_eV": 3.2}], "formation_energy_with_fermi_level_at_valence_band_top_eV": {"0": 1.81, "-1": 4.59, "-2": 7.28}, "formation_energy_with_fermi_level_in_mid_gap_eV": 1.35, "growth_for_these_energies": {"favours_the_defect": "most", "chemical_potentials_from_elements_at_0_K_eV": {"O": -1.1}, "in_equilibrium_with": ["O₂ gas at 1000 K and 1 bar"]}, "opposite_growth": {"chemical_potentials_from_elements_at_0_K_eV": {"O": -4.22}, "in_equilibrium_with": ["solid Ba₃Ta₅O₁₅ from the Materials Project", "solid Ba₂Ta₁₅O₃₂ from the Materials Project"], "adds_to_formation_energy_eV": 3.12}, "capture_of_a_carrier": {"charge_before": 0, "captures": "electron", "zero_phonon_line_eV": 3.15, "relaxation_energy_eV": null, "mean_phonon_energy_meV": null, "huang_rhys_factor": null, "classical_barrier_to_nonradiative_capture_eV": null, "emission_peak_if_radiative_eV": null, "emission_width_at_300_K_eV": null}}, "ground_state": {"method": "r²SCAN", "program": "our DFT code", "energy_above_hull_meV_per_atom": 17, "magnetic_order": "none"}, "notes_on_the_results": {"notes": ["Aligned by the mean electrostatic potential, HSE06's valence-band top lies 0.71 eV below r²SCAN's, and its conduction-band bottom 0.39 eV above r²SCAN's, whose gap is 4.84 eV with the supercell's settings. These values leave out spin–orbit coupling, which narrows the ground state's gap by 0.05 eV. Unless it is said below, a deep level stays put while those edges move, so its depth changes by that edge's shift.", "The formation energies and levels are from single points in our DFT code with r²SCAN, at the same k-point, on the structures that VASP relaxed: the perfect cell's and the defect's at charges of 0, −1 and −2. The elements' energies are our DFT code's too, as the chemical potentials are. The structures, the spins, the orbitals that decide which states count and the relaxation that follows a capture are VASP's. So are r²SCAN's own gap and band edges above, and the energy by which the perfect crystal traps a carrier, which therefore compares only roughly with the energies here.", "The level (0/−2) takes more than one electron at once, but there the charge −1 lies 0.05 eV higher, so near that a negative U isn't shown.", "At a charge of −2, it has 2 Ta at 2.06 Å, 3 O at 2.31 to 2.49 Å and 2 Ba at 2.79 Å, and one O atom has moved 0.8 Å away from it. At a charge of 0, it has 1 O at 1.50 Å.", "From its element at 0 K, whatever else that would form, it costs 1.10 eV less.", "At a charge of 0 the defect can capture an electron from the conduction-band bottom, which frees 3.15 eV. The energy that the atoms then give to phonons is uncertain, since before they move the captured carrier may lie partly in a band, so it isn't given, and nor is what follows from it. Any error in HSE06's gap passes into these energies. This capture is at the level (0/−1), 2.78 eV above the valence-band top and 3.15 eV below the conduction-band bottom. That isn't among the levels above, since the state at a charge of −1 misses being stable by 0.05 eV where it comes nearest. In that state, with one unpaired electron and 90% of the atoms' spin on two O, it has 1 O at 2.03 Å and 2 Ta at 2.11 Å, and one O atom has moved 0.7 Å away from it. The electron is taken from its band's edge, though by this method it first traps itself in this crystal, by 0.99 eV, which would lower the zero-phonon line by as much.", "No run was made at a positive charge, since the search stops where PBEsol shows no level of the defect's own for more holes, so such a state isn't ruled out.", "O₂ is taken as no richer than at 1000 K and 1 bar, and all else is at 0 K. With the Fermi level less than 2.29 eV below the conduction-band bottom its energy is below zero, so it would form until it had pushed the Fermi level back.", "The remaining notes are on the crystal's structure and ground state.", "The crystal lies 17 meV per atom above another structure of this formula, one built by analogy with a form of BaNb₂O₆, in space group Pbam."]}, "run_times": {"this_property": ["Our DFT code, r²SCAN single point (9 atoms, 81 k-points): 4 s on 4 vCPUs (AMD EPYC 9R45).", "Our DFT code, HSE06 single point with band energies (9 atoms, 4×4×4 k-mesh, bands at 5 k-points): 67 s on 16 vCPUs (Intel Xeon).", "Our DFT code, r²SCAN single point with band energies (9 atoms, 180 k-points, bands at 4 k-points): 8 s on 4 vCPUs (Intel Xeon 6975P-C).", "Our DFT code, r²SCAN DFPT Γ-point phonons, permittivity and Born charges with their ground state (9 atoms, 81 k-points, further k-points of its own for the field's response): 13 s on 16 vCPUs (AMD EPYC).", "pydefect, finite-size charge corrections, 10 runs: 2 to 4 s each on 4 vCPUs (AMD EPYC), summing to 29 s.", "Our DFT code, r²SCAN single point, 4 runs (1 k-point): from 27 s (73 atoms) to 48 s (73 atoms, spin-polarised, charged cell) on 4 vCPUs (Intel Xeon), summing to 2.5 min.", "Its runs, timed or not, include those on the perfect crystal, and any on an element, but not those behind its hull of competing phases."]}}